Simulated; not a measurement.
{"formula": "Tl4PbTe3", "space_group": "I4/mcm", "property": "the gap, split-off energies, and Rashba and valley splittings of an insulator", "method": {"name": "a study of the band edges with spin–orbit coupling, starting from the crystal as relaxed in r²SCAN+rVV10", "program": "dft", "settings": {"functional": "r2SCAN"}, "run_in": "r²SCAN with spin–orbit coupling", "as_run": ["The DFT code calculated the crystal again in r²SCAN with spin–orbit coupling, self-consistently and with no atom moved."], "in_general": "The DFT code finds the band edges self-consistently with spin–orbit coupling, on the ground state's structure. A Rashba or other linear coefficient is half the slope at which the spins' branches part, from where time reversal joins them. In r²SCAN, split-off energies lie typically 5% under the measurements in Carrier and Wei (arXiv:cond-mat/0403409). One giant Rashba splitting matches Sakano's photoemission (arXiv:1205.3005). The gaps are too narrow. The DFT code gives the levels and spins. Our own scripts take their differences and slopes, and take the crystal field out of a split-off energy by Hopfield's model."}, "notes": ["The DFT code calculated the crystal again in r²SCAN with spin–orbit coupling, self-consistently and with no atom moved.", "The crystal has an inversion, which with time reversal keeps every level twofold, so no band's spins are split."], "structure": {"cell": {"a": 8.87, "c": 13.137}, "sites": [["Tl", "16l", 0.146, 0.646, 0.1605], ["Pb", "4c", 0, 0, 0], ["Te", "4a", 0, 0, 0.25], ["Te", "8h", 0.3356, 0.8356, 0]], "relaxed_in": "r²SCAN+rVV10", "starting_structure": "a measured one from the Crystallography Open Database"}, "values": {"band_gap_with_spin–orbit_coupling_in_r²SCAN_in_eV": 0.08, "split-off_energy_of_the_valence_edge_in_r²SCAN_in_eV": null, "spin_splitting_at_the_valence_edge_in_r²SCAN_in_meV": 0, "linear_coefficient_of_the_valence_edge's_spin_splitting_in_r²SCAN_in_eV_Å": 0, "share_of_Rashba's_pattern_in_the_valence_edge's_spins_in_r²SCAN_in_%": 0, "share_of_the_valence_edge's_spins_on_one_axis_in_r²SCAN_in_%": null, "overall_share_of_the_valence_edge's_spins_on_one_axis_in_r²SCAN_in_%": null, "split-off_energy_of_the_conduction_edge_in_r²SCAN_in_eV": null, "spin_splitting_at_the_conduction_edge_in_r²SCAN_in_meV": 0, "linear_coefficient_of_the_conduction_edge's_spin_splitting_in_r²SCAN_in_eV_Å": 0, "share_of_Rashba's_pattern_in_the_conduction_edge's_spins_in_r²SCAN_in_%": 0, "share_of_the_conduction_edge's_spins_on_one_axis_in_r²SCAN_in_%": null, "overall_share_of_the_conduction_edge's_spins_on_one_axis_in_r²SCAN_in_%": null, "valley_splitting_of_the_valence_edge_in_r²SCAN_in_meV": 0}, "notes_on_the_results": {"notes": ["Band gap with the coupling: 0.08 eV, indirect, from a point near k = (0, 0, 0.08) to a point near k = (0.04, 0.04, 0), against 0.39 eV without it. At the conduction edge's k-point the direct gap is only 11 meV wider. Here k is in the reciprocal axes of the conventional cell.", "Without the coupling, neither edge is a threefold level that lies clear of the other bands, so no split-off energy is given."]}, "run_times": {"this_calculation": ["r²SCAN single point, 2 runs (16 atoms): 7 s (16 k-points) and 11 s (75 k-points) on 4 vCPUs (AMD EPYC).", "r²SCAN single point with band energies (16 atoms, 75 k-points, bands at 34 k-points): 10 s on 16 vCPUs (AMD EPYC).", "r²SCAN single point with band energies (16 atoms, 75 k-points, bands at 3 k-points): 20 s on 4 vCPUs (AMD EPYC).", "r²SCAN+SOC single point with band energies (16 atoms, 3×3×3 k-mesh, with a search for the band edges over many further k-points): 23 s on 16 vCPUs (AMD EPYC).", "Together these used 11 vCPU-minutes."]}}